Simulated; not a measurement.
{"material": "Hf0.25Zr0.75O2 with Ce on 6.25% of the cation sites, stress-free", "series": ["Fluorite oxides with 2 Ce on cation sites, in a cell of 32 formula units, stress-free: the host changes", "Hf0.25Zr0.75O2 with 2 X on cation sites, in a cell of 32 formula units, stress-free: the element X changes", "Hf0.25Zr0.75O2 with n Ce on cation sites, in a cell of 32 formula units, stress-free: the number n changes"], "method": "Plane-wave PAW DFT in our DFT code, with static nuclei, in a neutral periodic cell of 32 formula units, Zr23Hf7Ce2O64. Structures were searched with the learned potential PET-MAD, which also proposed the steps, and relaxed on r²SCAN+rVV10's forces at the k-point (¼, ¼, ¼). Values in r²SCAN, PBEsol and LDA are each relaxed again in that functional, on its own lattice, and HSE06's are single points on the r²SCAN+rVV10 structures. Energies, gaps and charges are taken on four k-points that include Γ, after a search for lower electronic states, which also tries spin in the main method, and in the others if the gap is narrow. A gap is between the last filled and the first empty level there, a defect's included. The smooth cutoff is centred at 570 eV, or 510 eV in HSE06. The cell's edges are free and its angles held. The polar phase's long axis is a, its polar and spacer layers alternate along b, and its polar axis is c. Space groups are those of the pure oxides. The starting state was tested for a plateau by relaxing its atoms further, towards 0.001 eV/Å, and then its cell if they moved, and any fall of over 0.5 meV per formula unit was kept. The reversed states and any minimum on a route weren't tested so. The cations are in one fixed quasi-random arrangement. Coordinations are Hoppe's effective ones, with their weighted bond lengths. The dopants' and vacancies' sites aren't searched again in the reversed state, so it can differ in energy. Uniform reversal is a climbing elastic band on which the rows of anions along c are held in step, as is the ions' net shift along a and b. The atoms are otherwise free. A barrier is its top over the starting state. That top wasn't tested for a second unstable direction, so a lower way may lie beside it. The polarisation is half the charge that a reversal moves along c, by Berry phases. Those phases, and the images' and the reversed state's energies, are at (¼, ¼, ¼). The steepest slope is the field along c at which the band's own path would run downhill throughout. Nothing is relaxed in a field, so it only estimates the intrinsic coercive field. Real films switch by nuclei and moving walls, at lower fields. The free path holds no atoms, and its barrier depends on the cell's size. It was searched with PET-MAD, on which its way between the saddles rests. The other methods have only the saddle that is highest in the main one.", "known_errors": ["The checks against measurements give mean differences, for r²SCAN+rVV10 unless another method is named. Our marks were set beforehand. A value's is in brackets, and changes between compositions or stresses have to be within 50% of their size, with 80% going the right way.", "The polarisation by the tetragonal route, against spontaneous ones inferred from Y-doped HfO2 films: 12% off on 3 values (mark 20%). This met our marks.", "That polarisation, against √3 times the remanent one of (111) HfO2 films with Ce, Y or Zr: 2.1 times as large on 5 values (mark 20%); the changes are 46% off; 2 of 2 go the right way. This missed our marks. A remanent value counts only the part of a film that is polar and switches.", "The steepest slope of a uniform reversal's energy against its polarisation, on the route where it's least, against the coercive fields along c of (111) HfO2 films with Ce, Y or Zr: 7.7 times as large on 5 values (mark 50%). This missed our marks. Films switch by nuclei and moving walls.", "Barriers have no measured values. Other dopants weren't checked, nor the effects of vacancies or strain.", "VASP's r²SCAN+rVV10 differs by 4% on 22 barriers (of 74 meV per formula unit on average).", "In undoped crystals, on 24 barriers (of 106 meV per formula unit on average), the differences from the RPA are 5% for r²SCAN+rVV10, 7% for r²SCAN, 5% for PBEsol, 9% for LDA and 12% for HSE06.", "The free path is searched twice, the second time harder, and the lower sound one is kept. ", "Our DFT code warns that the Berry phases' mesh is coarse, but 2×2×4 k-points changed 15 polarisations by 0.3% at most.", "Another quasi-random arrangement of the dopants changed 48 uniform barriers by 11% on average, and 37 meV per formula unit at most."], "doubts": ["Some of these results are doubtful; see the notes after them."], "starting_state": {"r²SCAN+rVV10": {"a_b_c_A": [5.28, 5.078, 5.101], "volume_per_cation_site_A3": 34.19, "by_element": {"Ce": {"coordination": 6.7, "bond_A": 2.264, "bader_charge_e": 2.41}, "Zr": {"coordination": 6.8, "bond_A": 2.148, "bader_charge_e": 2.69}, "Hf": {"coordination": 6.8, "bond_A": 2.136, "bader_charge_e": 2.73}, "O": {"coordination": 3.4, "bond_A": 2.149, "bader_charge_e": -1.34}}, "mean_anion_shifts_from_fluorite_A": {"tetragonal_along_a": 0.352, "polar_along_c": 0.28, "antipolar_along_c": 0.278}}, "gap_eV": {"r²SCAN+rVV10": 2.38, "HSE06": 4.0}}, "uniform_reversal": {"by the tetragonal structure": {"motion": "The threefold oxygens go back through their fluorite sites, and the same layers end polar.", "barrier_meV_per_formula_unit": {"r²SCAN+rVV10": 40.6, "r²SCAN": 40.1, "PBEsol": 38.0, "LDA": 34.4, "HSE06": 39.5}, "polarisation_uC_per_cm2": {"r²SCAN+rVV10": 51.3, "r²SCAN": 49.3, "PBEsol": 51.8, "LDA": 53.6}, "steepest_slope_as_a_field_there_and_back_MV_per_cm": {"r²SCAN+rVV10": [10.5, 10.1], "r²SCAN": [10.2, 9.9], "PBEsol": [10.0, 9.7], "LDA": [10.0, 9.5]}, "reversed_state's_energy_meV_per_formula_unit": {"r²SCAN+rVV10": 2.6, "r²SCAN": 2.5, "PBEsol": 2.3, "LDA": 2.5}, "r²SCAN+rVV10": {"tetragonal_minimum": "yes", "anions'_mean_travel_against_the_cations_A": 0.56, "effective_charge_of_an_anion_over_that_travel_e": -1.96, "images": {"charge_switched_uC_per_cm2": [0.0, 7.1, 13.9, 20.9, 28.5, 38.4, 51.5, 64.6, 74.6, 82.0, 88.9, 95.6, 102.7], "energy_meV_per_formula_unit": [0.0, 6.4, 20.6, 34.5, 40.1, 34.3, 27.8, 34.6, 40.6, 35.6, 22.5, 8.9, 2.6], "largest_force_left_eV_per_A": 0.05}}, "top": {"r²SCAN+rVV10": {"a_b_c_A": [5.247, 5.101, 5.111], "volume_per_cation_site_A3": 34.2, "by_element": {"Ce": {"coordination": 7.2, "bond_A": 2.283, "bader_charge_e": 2.42}, "Zr": {"coordination": 6.4, "bond_A": 2.141, "bader_charge_e": 2.69}, "Hf": {"coordination": 6.3, "bond_A": 2.124, "bader_charge_e": 2.73}, "O": {"coordination": 3.2, "bond_A": 2.145, "bader_charge_e": -1.34}}, "mean_anion_shifts_from_fluorite_A": {"tetragonal_along_a": 0.294, "polar_along_c": -0.118, "antipolar_along_c": -0.085}}, "gap_eV": {"r²SCAN+rVV10": 2.59, "HSE06": 4.15}}}, "with the layers changing roles": {"motion": "The spacer layers turn polar as the polar ones turn into spacers. Halfway is the Pbcn structure, or the tetragonal one where the antipolar shift vanishes.", "barrier_meV_per_formula_unit": {"r²SCAN+rVV10": 98.1, "r²SCAN": 68.1, "PBEsol": 96.2, "HSE06": 48.8}, "HSE06_along_the_band": {"about": "The r²SCAN+rVV10 top is image 5, where the start is 0. HSE06 was run on each inner image whose r²SCAN+rVV10 energy over the start is positive and exceeds 80% of HSE06's at that top, and its highest counts as its top. Its own path wasn't relaxed.", "energy_by_image_meV_per_formula_unit": {"2": 30.2, "3": 48.6, "4": 48.1, "5": 33.1, "6": 34.8, "7": 43.4, "8": 48.7, "9": 48.8, "10": 29.5}}, "another_way": "In r²SCAN+rVV10 this band keeps an antipolar shift halfway, as the Pbcn structure does. A second band to the same state, begun by the tetragonal structure, has a barrier of 40.4 meV per formula unit. So this route's other values aren't for the lowest way to that state.", "polarisation_uC_per_cm2": {"r²SCAN+rVV10": 51.3, "r²SCAN": 49.3, "PBEsol": 51.7, "LDA": 53.6}, "steepest_slope_as_a_field_there_and_back_MV_per_cm": {"r²SCAN+rVV10": [15.7, 16.0], "r²SCAN": [12.4, 12.7], "PBEsol": [15.5, 15.5]}, "reversed_state's_energy_meV_per_formula_unit": {"r²SCAN+rVV10": -1.2, "r²SCAN": -1.2, "PBEsol": -1.0, "LDA": -1.1}, "no_field": "In LDA the band takes another way, or is too irregular for one.", "antipolar_shift_near_halfway_A": {"r²SCAN+rVV10": 0.35, "r²SCAN": 0.35, "PBEsol": 0.34, "LDA": 0.0}, "r²SCAN+rVV10": {"anions'_mean_travel_against_the_cations_A": 0.56, "effective_charge_of_an_anion_over_that_travel_e": -1.96, "images": {"charge_switched_uC_per_cm2": [0.0, 10.6, 22.4, 33.1, 43.0, 49.5, 51.3, 55.5, 60.0, 69.3, 80.1, 92.1, 102.7], "energy_meV_per_formula_unit": [0.0, 12.9, 48.3, 80.6, 95.9, 98.3, 97.6, 97.3, 95.7, 80.4, 47.1, 11.3, -1.2], "largest_force_left_eV_per_A": 0.04}}, "top": {"r²SCAN+rVV10": {"a_b_c_A": [5.675, 5.012, 5.218], "volume_per_cation_site_A3": 37.1, "by_element": {"Ce": {"coordination": 5.8, "bond_A": 2.231, "bader_charge_e": 2.43}, "Zr": {"coordination": 5.8, "bond_A": 2.097, "bader_charge_e": 2.7}, "Hf": {"coordination": 5.8, "bond_A": 2.085, "bader_charge_e": 2.74}, "O": {"coordination": 2.9, "bond_A": 2.1, "bader_charge_e": -1.35}}, "mean_anion_shifts_from_fluorite_A": {"tetragonal_along_a": 0.548, "polar_along_c": 0.012, "antipolar_along_c": 0.359}}, "gap_eV": {"r²SCAN+rVV10": 2.51, "HSE06": 4.21}}}, "across the cation planes": {"motion": "The threefold oxygens go on through a plane of cations, by the Pbcm structure. That moves charge the opposite way to the other two routes.", "barrier_meV_per_formula_unit": {"r²SCAN+rVV10": 136.6, "r²SCAN": 149.5, "PBEsol": 141.3, "LDA": 138.1, "HSE06": 169.7}, "polarisation_uC_per_cm2": {"r²SCAN+rVV10": 68.2, "r²SCAN": 69.6, "PBEsol": 68.3, "LDA": 68.3}, "steepest_slope_as_a_field_there_and_back_MV_per_cm": {"r²SCAN+rVV10": [14.1, 14.0], "r²SCAN": [14.9, 14.9], "PBEsol": [14.8, 14.7], "LDA": [14.8, 14.7]}, "reversed_state's_energy_meV_per_formula_unit": {"r²SCAN+rVV10": -0.4, "r²SCAN": -0.4, "PBEsol": -0.5, "LDA": -0.4}, "r²SCAN+rVV10": {"anions'_mean_travel_against_the_cations_A": 0.715, "effective_charge_of_an_anion_over_that_travel_e": -2.03, "images": {"charge_switched_uC_per_cm2": [0.0, 8.3, 18.9, 33.2, 50.0, 68.1, 86.0, 102.6, 117.0, 128.0, 136.4], "energy_meV_per_formula_unit": [0.0, 7.9, 33.4, 75.9, 118.4, 136.4, 118.7, 76.9, 34.1, 7.7, -0.4], "largest_force_left_eV_per_A": 0.04}}, "top": {"r²SCAN+rVV10": {"a_b_c_A": [5.307, 5.028, 4.999], "volume_per_cation_site_A3": 33.35, "by_element": {"Ce": {"coordination": 6.5, "bond_A": 2.266, "bader_charge_e": 2.4}, "Zr": {"coordination": 6.1, "bond_A": 2.13, "bader_charge_e": 2.67}, "Hf": {"coordination": 6.0, "bond_A": 2.109, "bader_charge_e": 2.72}, "O": {"coordination": 3.0, "bond_A": 2.118, "bader_charge_e": -1.33}}, "mean_anion_shifts_from_fluorite_A": {"tetragonal_along_a": 0.372, "polar_along_c": 0.624, "antipolar_along_c": 0.624}}, "gap_eV": {"r²SCAN+rVV10": 2.43, "HSE06": 4.01}}}}, "easiest_uniform_route": {"r²SCAN+rVV10": "with the layers changing roles or by the tetragonal structure (within 2 meV)", "note": "r²SCAN+rVV10 counts the second band with the layers changing roles. The other methods have only the first bands."}, "lowest_free_path_found": {"search": "PET-MAD relaxed 14 paths, towards 3 reversed states. The one that was kept, by its r²SCAN+rVV10 top, began as the route by the tetragonal structure, taken as a moving front. It has 2 high summits in PET-MAD, of which r²SCAN+rVV10 refined 2. No path began from the second, lower band with the layers changing roles, which might have led to a lower one.", "barrier_meV_per_formula_unit": {"r²SCAN+rVV10": 38.9, "r²SCAN": 38.6, "PBEsol": 36.3, "LDA": 31.9, "HSE06": 38.3}, "note": "Its rows of oxygen are in step at its top, as at a saddle of uniform reversal, though a single atom can lead the motion there.", "r²SCAN+rVV10": {"barrier_eV_per_cell": 1.24, "rows_of_oxygen_at_the_top": {"under a fifth of the way": 0, "on their way": 8, "over four fifths of the way": 0}}, "top": {"r²SCAN+rVV10": {"a_b_c_A": [5.247, 5.102, 5.11], "volume_per_cation_site_A3": 34.2, "by_element": {"Ce": {"coordination": 7.3, "bond_A": 2.289, "bader_charge_e": 2.42}, "Zr": {"coordination": 6.4, "bond_A": 2.142, "bader_charge_e": 2.69}, "Hf": {"coordination": 6.3, "bond_A": 2.125, "bader_charge_e": 2.73}, "O": {"coordination": 3.2, "bond_A": 2.146, "bader_charge_e": -1.34}}, "mean_anion_shifts_from_fluorite_A": {"tetragonal_along_a": 0.293, "polar_along_c": 0.111, "antipolar_along_c": 0.08}}, "gap_eV": {"r²SCAN+rVV10": 2.55, "HSE06": 4.09}}}, "changes": {"from": "Hf0.25Zr0.75O2, stress-free", "the barrier to uniform reversal by the tetragonal structure, in meV per formula unit": {"r²SCAN+rVV10": -11.0, "r²SCAN": -10.4, "PBEsol": -11.9, "LDA": -12.9, "HSE06": -10.3, "methods_agree_on_the_sign": "yes"}, "the barrier to uniform reversal with the layers changing roles, in meV per formula unit": {"r²SCAN+rVV10": -4.6, "r²SCAN": -5.8, "PBEsol": -5.9, "HSE06": -7.4, "methods_agree_on_the_sign": "yes among these, but there is no value in LDA", "note": "The other case's record lists a doubt on this."}, "the barrier to uniform reversal across the cation planes, in meV per formula unit": {"r²SCAN+rVV10": -2.0, "r²SCAN": -2.5, "PBEsol": -2.3, "LDA": -1.4, "HSE06": -2.9, "methods_agree_on_the_sign": "too close to tell"}, "the barrier on the lowest free path found, in meV per formula unit": {"r²SCAN+rVV10": -12.2, "r²SCAN": -11.5, "PBEsol": -13.0, "LDA": -13.8, "HSE06": -11.1, "methods_agree_on_the_sign": "yes"}, "the polarisation that reverses by the tetragonal structure, in μC/cm²": {"r²SCAN+rVV10": -2.4, "r²SCAN": -2.5, "PBEsol": -2.6, "LDA": -2.9, "methods_agree_on_the_sign": "yes"}, "the polarisation that reverses across the cation planes, in μC/cm²": {"r²SCAN+rVV10": 1.3, "r²SCAN": 1.4, "PBEsol": 1.7, "LDA": 1.9, "methods_agree_on_the_sign": "yes"}}, "r²SCAN+rVV10_structure_at_the_top_by_the_tetragonal_structure": {"cell_A": [[10.494, 0.0, 0.0], [0.0, 10.202, 0.0], [0.0, 0.0, 10.223]], "fractional_positions": {"Ce": "0.9971 0.0020 0.0208; 0.2532 0.5021 0.2720", "Zr": "0.9934 0.0042 0.5264; 0.0057 0.2479 0.2769; 0.9936 0.5056 0.0251; 0.9929 0.5010 0.5253; 0.0042 0.7500 0.2760; 0.0049 0.7442 0.7729; 0.2557 0.0015 0.2757; 0.2587 0.0074 0.7751; 0.2472 0.2487 0.0223; 0.2447 0.2471 0.5269; 0.2564 0.5040 0.7760; 0.2473 0.7525 0.0221; 0.4957 0.0020 0.0275; 0.4923 0.0040 0.5266; 0.4926 0.5047 0.5289; 0.5070 0.7475 0.2788; 0.5054 0.7479 0.7774; 0.7558 0.0026 0.2784; 0.7434 0.2479 0.5263; 0.7560 0.5023 0.2753; 0.7553 0.5020 0.7771; 0.7409 0.7466 0.0256; 0.7429 0.7463 0.5268", "Hf": "0.0049 0.2518 0.7743; 0.2407 0.7476 0.5289; 0.5085 0.2452 0.2767; 0.5107 0.2469 0.7782; 0.4964 0.5018 0.0252; 0.7548 0.0041 0.7755; 0.7428 0.2465 0.0304", "O": "0.1504 0.1269 0.1488; 0.1011 0.1143 0.3935; 0.1476 0.1148 0.6428; 0.1123 0.1279 0.8889; 0.0930 0.3694 0.1365; 0.1502 0.3601 0.3920; 0.0883 0.3635 0.6353; 0.1614 0.3683 0.8851; 0.1409 0.6265 0.1387; 0.0996 0.6230 0.4010; 0.1458 0.6164 0.6467; 0.1031 0.6205 0.8940; 0.1011 0.8676 0.1441; 0.1647 0.8628 0.3857; 0.0855 0.8593 0.6299; 0.1555 0.8697 0.8837; 0.3999 0.1318 0.1503; 0.3521 0.1335 0.3997; 0.3980 0.1345 0.6518; 0.3586 0.1331 0.8993; 0.3500 0.3849 0.1210; 0.4128 0.3831 0.3838; 0.3364 0.3914 0.6274; 0.4155 0.3900 0.8750; 0.3999 0.6348 0.1451; 0.3591 0.6416 0.4049; 0.3952 0.6336 0.6516; 0.3536 0.6312 0.9000; 0.3420 0.8902 0.1284; 0.4151 0.8948 0.3753; 0.3361 0.8901 0.6285; 0.4061 0.8859 0.8819; 0.6461 0.1153 0.1474; 0.6030 0.1153 0.3966; 0.6467 0.1179 0.6476; 0.6058 0.1173 0.8973; 0.5918 0.3604 0.1322; 0.6615 0.3585 0.3798; 0.5887 0.3631 0.6339; 0.6629 0.3617 0.8842; 0.6461 0.6142 0.1448; 0.6039 0.6134 0.3960; 0.6453 0.6171 0.6477; 0.6030 0.6174 0.8969; 0.5904 0.8612 0.1325; 0.6620 0.8594 0.3814; 0.5855 0.8623 0.6320; 0.6566 0.8656 0.8833; 0.8889 0.1391 0.1526; 0.8525 0.1312 0.4017; 0.8982 0.1337 0.6506; 0.8518 0.1371 0.8953; 0.8401 0.3900 0.1266; 0.9078 0.3878 0.3803; 0.8387 0.3878 0.6307; 0.9136 0.3912 0.8771; 0.8959 0.6316 0.1506; 0.8516 0.6318 0.3994; 0.8949 0.6320 0.6485; 0.8519 0.6309 0.9005; 0.8401 0.8817 0.1351; 0.9124 0.8902 0.3789; 0.8329 0.8934 0.6242; 0.9002 0.8833 0.8698"}}, "notes_on_the_results": {"doubts": ["In LDA the band with the layers changing roles settled on another way than in r²SCAN+rVV10, so its top (33.9 meV per formula unit) isn't counted as this route's barrier.", "In r²SCAN+rVV10 the band with the layers changing roles turns sharply at its highest image, which thus wasn't climbing when the band ended. So that barrier is only that image's height, and may be no saddle's."]}, "run_times": ["tighter r²SCAN+rVV10 relaxations of the phases in our DFT code, 12 runs (96 atoms): 63 to 209 s each on 8 vCPUs (AMD EPYC, Intel Xeon).", "one route's r²SCAN+rVV10 relaxations and elastic bands in our DFT code, with starts and steps from PET-MAD, 4 runs (96 atoms): 836 to 1,623 s each on 8 vCPUs (Intel Xeon).", "a search for paths with PET-MAD, and its r²SCAN+rVV10 saddles in our DFT code, 2 runs (96 atoms): 1,299 to 1,526 s each on 16 vCPUs (AMD EPYC).", "r²SCAN+rVV10 single points in our DFT code, with a search for lower electronic states and Bader charges (96 atoms): 1,204 s on 8 vCPUs (AMD EPYC).", "the phases, bands and saddle relaxed again in r²SCAN, in our DFT code, with steps from PET-MAD (96 atoms): 1,215 s on 8 vCPUs (AMD EPYC).", "tighter r²SCAN relaxations of the phases in our DFT code (96 atoms): 347 s on 8 vCPUs (AMD EPYC).", "r²SCAN single points in our DFT code, with a search for lower electronic states (96 atoms): 1,477 s on 8 vCPUs (Intel Xeon).", "the phases, bands and saddle relaxed again in PBEsol, in our DFT code, with steps from PET-MAD (96 atoms): 854 s on 8 vCPUs (AMD EPYC).", "tighter PBEsol relaxations of the phases in our DFT code (96 atoms): 228 s on 8 vCPUs (Intel Xeon).", "PBEsol single points in our DFT code, with a search for lower electronic states (96 atoms): 441 s on 8 vCPUs (Intel Xeon).", "the phases, bands and saddle relaxed again in LDA, in our DFT code, with steps from PET-MAD (96 atoms): 2,853 s on 8 vCPUs (Intel Xeon).", "tighter LDA relaxations of the phases in our DFT code (96 atoms): 283 s on 8 vCPUs (Intel Xeon).", "LDA single points in our DFT code, with a search for lower electronic states (96 atoms): 440 s on 8 vCPUs (AMD EPYC).", "HSE06 single points in our DFT code, with a search for lower electronic states, 2 runs (96 atoms): 91 to 121 s each on one H100.", "r²SCAN+rVV10 single points in our DFT code, with a search for lower electronic states and Berry phases (96 atoms): 3,322 s on 8 vCPUs (Intel Xeon).", "r²SCAN single points in our DFT code, with a search for lower electronic states and Berry phases (96 atoms): 3,323 s on 8 vCPUs (Intel Xeon).", "PBEsol single points in our DFT code, with a search for lower electronic states and Berry phases (96 atoms): 1,495 s on 8 vCPUs (Intel Xeon).", "LDA single points in our DFT code, with a search for lower electronic states and Berry phases (96 atoms): 1,119 s on 8 vCPUs (AMD EPYC).", "r²SCAN+rVV10 single points in our DFT code, with a search for lower electronic states, 3 runs (96 atoms): 213 to 457 s each on 8 vCPUs (AMD EPYC, Intel Xeon)."]}